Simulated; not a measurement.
{"molecule": "Mo(C4H6)(CO)2", "what": "The cross section and rate for the ionisation of (butadiene)dicarbonylmolybdenum by electrons, with its polarisability, in the gas", "formula": "C6H6MoO2", "ligands": {"C4H6": "butadiene", "CO": "carbonyl"}, "about": "Each species is calculated as one molecule in vacuum, in its lowest form found. Molecules are chosen to fill series, and some have never been made.", "series": ["The ions of M(C4H6)(CO)2, in the gas", "The ions of Mo(CO)2L (L neutral), in the gas", "The ions of Mo(C4H6)(CO)ₙ, in the gas"], "method": {"structure": "The lowest form found of the neutral, a singlet, from starts that the learned potential OrbMol-v2 proposed. It was relaxed in ωB97X-D3(BJ), in PySCF.", "cross_section": "The binary-encounter-Bethe (BEB) model of Kim and Rudd (Phys. Rev. A 50, 3954), a formula with no fitted constant, on the binding and kinetic energies of Hartree–Fock orbitals from PySCF 2.15.1. Those are in def2-TZVP. The level with the largest share (63%) of the orbital that ωB97X-D3(BJ)'s ion lacks is moved to ωB97M-V's vertical ionisation energy, as is any that lies above that, and the others keep Hartree–Fock's energies, which are often too deep. The rates depend strongly on those levels, so they're rougher than the peak. It's the total over all the ions that a collision gives, but leaves out excitation followed by autoionisation. Orbitals of like energies are listed together. Atoms beyond Ne have that basis uncontracted, and SBKJC core potentials, after Huo and Kim (Chem. Phys. Lett. 319, 576). Ionisation from those cores is left out.", "on_G₀W₀'s_levels": "The same sum, on ωB97X-D3(BJ)'s orbitals in that basis, with their binding energies from PySCF's G₀W₀ (density-fitted, by analytic continuation), and with no level moved. Each estimates a band of the photoelectron spectrum, without spin–orbit coupling, though beyond about 20 eV a real band often breaks up into satellites. Levels that DFT puts deeper than 40 eV only keep DFT's energies, and are marked so. A level's make-up is Löwdin's, in the free atoms' orbitals.", "dipole_and_polarisability": "ωB97M-V without its VV10 term, in PySCF, with all electrons in x2c-TZVPPall and diffuse functions. The polarisability is the electronic part alone, from the dipole in small static fields."}, "checks_against_measurements": ["On 1 measured peak cross section of a transition metal's compound, BEB on Hartree–Fock's levels is off by 0.30 Å² (2.0%), but that is too few to judge. BEB on G₀W₀'s levels is off by 9.7%.", "The rates, and the cross sections away from the peak, aren't checked.", "On 23 measured first photoelectron bands of transition metals' compounds (mostly closed shells), G₀W₀ is off by a mean of 0.25 eV (2.6%) and at most 0.7 eV, which passes the limit of 5% that was set beforehand. Their deeper levels aren't checked.", "On 16 measured polarisabilities (of hydrides, halides, three metallocenes and OsO4), ωB97M-V is off by a mean of 0.31 Å³ (3.6%), which passes the limit of 6% that was set beforehand, as do its trends. It had no case like this one, so this counts as unchecked."], "vertical_ionisation_energy_eV": {"ωB97M-V": 7.24, "PBE0-D3(BJ)": 7.33, "r²SCAN-D4": 7.36, "B2GP-PLYP-D3(BJ)": 7.48, "CCSD(T)": 7.4}, "Hartree–Fock_orbitals_[binding_eV,kinetic_eV,electrons]": [[8.1, 41.0, 2], [8.4, 46.9, 2, "moved to the ionisation energy"], [8.7, 42.1, 2], [10.6, 32.9, 2], [12.6, 31.4, 2], [14.3, 32.4, 4], [15.6, 34.9, 2], [15.9, 49.9, 2], [16.3, 49.3, 4], [16.8, 43.6, 4], [17.0, 50.2, 2], [17.4, 47.5, 2], [18.7, 26.5, 2], [20.0, 33.9, 2], [20.8, 67.6, 2], [21.5, 66.7, 2], [23.8, 35.8, 2], [26.9, 39.8, 2], [30.1, 39.9, 2], [39.5, 76.5, 2], [40.4, 77.2, 2], [49.9, 49.2, 6], [81.0, 32.6, 2], [307.0, 436.0, 12], [561.1, 794.4, 4]], "BEB_cross_section_Å²": {"8 eV": 0.164, "10 eV": 1.2, "12 eV": 2.42, "15 eV": 4.31, "20 eV": 8.07, "30 eV": 14.2, "50 eV": 19.3, "70 eV": 20.6, "100 eV": 20.2, "200 eV": 16.4, "500 eV": 9.77, "1000 eV": 5.97}, "its_peak": {"eV": 77, "Å²": 20.6}, "BEB_rate_coefficient_for_Maxwellian_electrons_m³_per_s": {"kT = 2 eV": {"value": 1.3e-15, "with_the_methods'_highest_and_lowest_ionisation_energies": [1.2e-15, 1.3e-15]}, "kT = 3 eV": {"value": 7.1e-15, "with_the_methods'_highest_and_lowest_ionisation_energies": [6.8e-15, 7.1e-15]}, "kT = 5 eV": {"value": 3.5e-14, "with_the_methods'_highest_and_lowest_ionisation_energies": [3.4e-14, 3.5e-14]}, "kT = 10 eV": {"value": 1.5e-13, "with_the_methods'_highest_and_lowest_ionisation_energies": [1.5e-13, 1.5e-13]}}, "on_G₀W₀'s_levels": {"G₀W₀_levels_[binding_eV,kinetic_eV,electrons,make-up]": [[7.3, 47.7, 2, "69% Mo 4d"], [7.5, 47.5, 2, "63% Mo 4d"], [8.3, 40.9, 2, "50% Mo 4d, 39% C 2p"], [10.1, 34.5, 2, "76% C 2p"], [11.7, 34.1, 2, "78% C 2p"], [13.2, 34.0, 4, "60% C 2p, 31% H 1s"], [13.8, 50.4, 2, "32% C 2p, 28% O 2p"], [14.3, 37.3, 2, "56% C 2p, 21% H 1s"], [14.3, 51.0, 4, "55% O 2p, 33% C 2p"], [14.9, 49.4, 4, "48% O 2p, 35% C 2p"], [15.2, 42.3, 4, "48% C 2p, 30% O 2p"], [17.0, 27.1, 2, "64% C 2p, 23% H 1s"], [17.6, 64.8, 2, "44% O 2p, 21% C 2s"], [17.9, 37.1, 2, "35% C 2p, 30% H 1s"], [18.2, 64.9, 2, "44% O 2p, 24% C 2s"], [20.8, 36.6, 2, "38% C 2s, 33% C 2p"], [23.2, 40.8, 2, "56% C 2s, 21% C 2p"], [25.7, 40.6, 2, "66% C 2s"], [33.0, 77.6, 2, "58% O 2s"], [33.8, 78.3, 2, "58% O 2s"], [44.5, 49.3, 6, "96% Mo 4p", "DFT's"], [71.5, 32.9, 2, "94% Mo 4s", "DFT's"], [280.8, 435.5, 12, "99% C 1s", "DFT's"], [524.3, 793.7, 4, "100% O 1s", "DFT's"]], "BEB_cross_section_Å²": {"8 eV": 0.241, "10 eV": 1.4, "12 eV": 2.76, "15 eV": 5.09, "20 eV": 9.98, "30 eV": 16.9, "50 eV": 22.4, "70 eV": 23.7, "100 eV": 23.1, "200 eV": 18.5, "500 eV": 11.0, "1000 eV": 6.68}, "its_peak": {"eV": 74, "Å²": 23.7}, "BEB_rate_coefficient_for_Maxwellian_electrons_m³_per_s": {"kT = 2 eV": 1.6e-15, "kT = 3 eV": 8.5e-15, "kT = 5 eV": 4.2e-14, "kT = 10 eV": 1.8e-13}, "agreement": "Its first level, at 7.27 eV, is within 1% of ωB97M-V's vertical ionisation energy. Its peak is 15% above that on Hartree–Fock's levels, and its rate at kT = 3 eV is 20% above theirs."}, "in_ωB97M-V": {"dipole_moment_D": 3.44, "mean_polarisability_Å³": 18.1}, "atoms_in_ωB97X-D3(BJ)_Å": "Mo 0.000 0.000 0.000; C -1.274 -1.048 1.553; C -0.122 -1.828 1.319; C 1.203 -1.295 1.316; C 1.460 0.079 1.602; H -1.249 -0.239 2.299; H -2.255 -1.511 1.417; H -0.246 -2.828 0.891; H 2.001 -1.935 0.932; H 2.489 0.433 1.502; H 0.903 0.580 2.409; C 1.151 1.380 -0.892; O 1.875 2.136 -1.365; C 0.614 -1.099 -1.439; O 1.006 -1.798 -2.276", "run_times": ["ωB97X-D3(BJ) relaxations of a neutral species, with its vibrations, and its single points in four functionals and with spin–orbit coupling, and its ions at that structure, its Hartree–Fock orbitals and its dipole in small fields, in PySCF (15 atoms): 2,151 s on 8 vCPUs (AMD EPYC).", "ωB97X-D3(BJ) single points of a neutral and its cation, with the neutral's Hartree–Fock orbitals and G0W0 levels, in PySCF (15 atoms): 173 s on 8 vCPUs (AMD EPYC)."]}